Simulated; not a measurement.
{"formula": "Sn6NbOF15", "space_group": "Cc", "property": "electric field gradients and quadrupole couplings", "method": {"name": "r²SCAN", "program": "dft", "known_error": "In our tests on 74 crystals, 83 quadrupole couplings of various elements lay typically 10% from the measured ones, and within 25% four times in five, though small ones can be far off."}, "notes": ["The gradients are for atoms at rest. Vzz is the tensor's principal value of largest size. A coupling is the size of eQVzz/h, for the isotope's tabulated quadrupole moment Q (Stone, IAEA, INDC(NDS)-0833, 2021). A site's number counts its element's sites in the structure's order.", "Spin–orbit coupling is left out, which can move the gradients at and beside Sn. In our tests it moved some heavy elements' by next to nothing, and Bi's in Bi₂Se₃ by over half.", "The remaining notes are on the crystal's structure and ground state.", "In a wide-gap oxide of Ti, V, Nb, Ta, Mo or W, the gap in r²SCAN is typically 0 to 15% below the measured edge of absorption, by our tests."], "caution": "Some of these results are doubtful; see the notes after them.", "values": {"sites": {"Sn1": {"Vzz_1e21_V_per_m2": -18.6, "asymmetry": 0.14}, "Sn2": {"Vzz_1e21_V_per_m2": -22.7, "asymmetry": 0.32}, "Sn3": {"Vzz_1e21_V_per_m2": -20.6, "asymmetry": 0.21}, "Sn4": {"Vzz_1e21_V_per_m2": -22.4, "asymmetry": 0.19}, "Sn5": {"Vzz_1e21_V_per_m2": -24.1, "asymmetry": 0.35}, "Sn6": {"Vzz_1e21_V_per_m2": -18.1, "asymmetry": 0.13}, "Nb": {"Vzz_1e21_V_per_m2": -5.79, "asymmetry": 0.18, "Vzz_axis": "towards a neighbouring O", "isotope": "93Nb", "quadrupole_coupling_size_MHz": 44.8, "highest_NQR_line_MHz": 7.44}, "O": {"Vzz_1e21_V_per_m2": -2.76, "asymmetry": 0.84, "isotope": "17O", "quadrupole_coupling_size_MHz": 1.71, "highest_NQR_line_MHz": 0.464}, "F1": {"Vzz_1e21_V_per_m2": 7.75, "asymmetry": 0.79}, "F2": {"Vzz_1e21_V_per_m2": 9.37, "asymmetry": 0.45}, "F3": {"Vzz_1e21_V_per_m2": 8.77, "asymmetry": 0.22}, "F4": {"Vzz_1e21_V_per_m2": 5.02, "asymmetry": 0.61}, "F5": {"Vzz_1e21_V_per_m2": 4.52, "asymmetry": 0.39}, "F6": {"Vzz_1e21_V_per_m2": 4.84, "asymmetry": 0.62}, "F7": {"Vzz_1e21_V_per_m2": 4.59, "asymmetry": 0.78}, "F8": {"Vzz_1e21_V_per_m2": 4.41, "asymmetry": 0.41}, "F9": {"Vzz_1e21_V_per_m2": 8.8, "asymmetry": 0.24}, "F10": {"Vzz_1e21_V_per_m2": 9.36, "asymmetry": 0.46}, "F11": {"Vzz_1e21_V_per_m2": 8.0, "asymmetry": 0.75}, "F12": {"Vzz_1e21_V_per_m2": 9.82, "asymmetry": 0.14}, "F13": {"Vzz_1e21_V_per_m2": 8.7, "asymmetry": 0.51}, "F14": {"Vzz_1e21_V_per_m2": 8.5, "asymmetry": 0.53}, "F15": {"Vzz_1e21_V_per_m2": 9.69, "asymmetry": 0.13}}}, "structure": {"cell": {"a": 18.792, "b": 7.964, "c": 10.87, "beta": 91.12}, "sites": [["Sn", "4a", 0, 0.0779, 0], ["Sn", "4a", 0.0583, 0.4109, 0.3465], ["Sn", "4a", 0.1312, 0.1834, 0.7263], ["Sn", "4a", 0.2818, 0.181, 0.4032], ["Sn", "4a", 0.3546, 0.4112, 0.7801], ["Sn", "4a", 0.4129, 0.0786, 0.128], ["Nb", "4a", 0.202, 0.3297, 0.0523], ["O", "4a", 0.1503, 0.3388, 0.9137], ["F", "4a", 0.0416, 0.3487, 0.7582], ["F", "4a", 0.0556, 0.1317, 0.5728], ["F", "4a", 0.0723, 0.0241, 0.8366], ["F", "4a", 0.1471, 0.5023, 0.1354], ["F", "4a", 0.1473, 0.1631, 0.1375], ["F", "4a", 0.2706, 0.4986, 0.5074], ["F", "4a", 0.2647, 0.3367, 0.2158], ["F", "4a", 0.2676, 0.1581, 0.001], ["F", "4a", 0.3399, 0.0224, 0.2927], ["F", "4a", 0.3573, 0.1324, 0.5543], ["F", "4a", 0.3699, 0.3478, 0.3676], ["F", "4a", 0.4234, 0.4953, 0.1529], ["F", "4a", 0.4452, 0.3796, 0.9035], ["F", "4a", 0.4666, 0.1215, 0.7249], ["F", "4a", 0.4905, 0.004, 0.4768]], "relaxed_in": "r²SCAN", "starting_structure": "a calculated one from the Alexandria database"}, "ground_state": {"method": "r²SCAN", "program": "dft", "energy_above_hull_meV_per_atom": 0, "magnetic_order": "none"}, "notes_on_the_results": {"notes": ["By Löwdin's projections, Nb's d orbitals hold 2.82 electrons, and dxy + dx²−y² − (dxz + dyz)/2 − dz² is −0.25, with z along the axis of Vzz. These counts move charge from anions to cations, so they compare only between sites with like neighbours, and to about 0.03 electron. A positive imbalance makes Vzz more positive, but uneven p orbitals, which aren't counted, often outweigh it.", "Where the asymmetry is near 1, Vzz's sign and axis say little.", "The remaining notes are on the crystal's structure and ground state.", "The crystal's relaxation moved far from the starting structure."]}, "run_times": {"this_property": ["r²SCAN single point with electric field gradients (46 atoms, 50 k-points): 68 s on 16 vCPUs (Intel Xeon).", "r²SCAN single point (46 atoms, 50 k-points): 1.7 min on 16 vCPUs (Intel Xeon).", "Together these used 45 vCPU-minutes."]}}